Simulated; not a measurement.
{"formula": "LaAgSi2", "space_group": "P2_1/m", "property": "electric field gradients and quadrupole couplings", "method": {"name": "r²SCAN", "program": "dft", "known_error": "In our tests on 74 crystals, 83 quadrupole couplings of various elements lay typically 10% from the measured ones, and within 25% four times in five, though small ones can be far off."}, "notes": ["The gradients are for atoms at rest. Vzz is the tensor's principal value of largest size. A coupling is the size of eQVzz/h, for the isotope's tabulated quadrupole moment Q (Stone, IAEA, INDC(NDS)-0833, 2021). A site's number counts its element's sites in the structure's order."], "caution": "Some of these results are doubtful; see the notes after them.", "values": {"sites": {"La": {"Vzz_1e21_V_per_m2": 3.79, "asymmetry": 0.7, "Vzz_axis": "towards a neighbouring Si", "isotope": "139La", "quadrupole_coupling_size_MHz": 18.9, "highest_NQR_line_MHz": 3.83}, "Ag": {"Vzz_1e21_V_per_m2": 5.9, "asymmetry": 0.68}, "Si1": {"Vzz_1e21_V_per_m2": -2.08, "asymmetry": 0.96}, "Si2": {"Vzz_1e21_V_per_m2": -3.81, "asymmetry": 0.0}}}, "structure": {"cell": {"a": 4.583, "b": 4.032, "c": 9.179, "beta": 99.66}, "sites": [["La", "2e", 0.0589, 0.25, 0.1913], ["Ag", "2e", 0.4072, 0.25, 0.6505], ["Si", "2e", 0.4727, 0.25, 0.9302], ["Si", "2e", 0.8511, 0.25, 0.5162]], "relaxed_in": "r²SCAN", "starting_structure": "a calculated one from the Alexandria database"}, "ground_state": {"method": "r²SCAN", "program": "dft", "energy_above_hull_meV_per_atom": 77, "magnetic_order": "none"}, "notes_on_the_results": {"notes": ["At Ag, Si1 and Si2, a coarser mesh of k-points may change the gradient by up to a quarter, or by 0.04 × 10²¹ V/m² where it is small.", "Where the asymmetry is near 1, Vzz's sign and axis say little.", "The remaining notes are on the crystal's structure and ground state.", "The crystal lies 77 meV per atom above another structure of this formula, one from the Materials Project in space group Cmcm."]}, "run_times": {"this_property": ["r²SCAN single point with electric field gradients, 2 runs (8 atoms): 17 s (1,120 k-points) and 30 s (2,352 k-points) on 16 vCPUs (Intel Xeon)."]}}